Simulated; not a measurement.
{"formula": "BaSr3In", "space_group": "P2_1/c", "property": "vacancy", "of": {"defect": "In vacancy", "charge": 0}, "method": {"name": "r²SCAN supercell, relaxed in a fixed cell", "program": "dft", "known_error": "In 25 pure metals the vacancy's energy was 0.3 eV from the measured one on average and up to 1.1 eV off; no alloy or metallic compound was checked, and of magnetic compounds only two oxides, whose O vacancies were 0.3 and 0.9 eV too high."}, "notes": ["It is in a ferromagnetic supercell of 60 atoms that repeats every 9.3 Å.", "In the compound the chemical potential of In is at most its element's, and wherever it is lower, the vacancy costs less by as much."], "caution": "The crystal's structure or ground state is in some doubt; see the notes after the results.", "structure": {"cell": {"a": 9.284, "b": 9.193, "c": 11.897, "beta": 102.64}, "sites": [["Ba", "4e", 0.2116, 0.0208, 0.138], ["Sr", "4e", 0.0967, 0.6406, 0.9143], ["Sr", "4e", 0.2706, 0.529, 0.2524], ["Sr", "4e", 0.4356, 0.2039, 0.4722], ["In", "4e", 0.0704, 0.2597, 0.8647]], "relaxed_in": "r²SCAN", "starting_structure": "a calculated one from the Alexandria database"}, "values": {"formation_energy_with_its_atom_put_in_its_element_eV": 1.58, "the_same_with_no_atom_moved_eV": 1.76, "element_as": "tetragonal In (space group I4/mmm)", "change_of_net_moment_muB": -6.2}, "ground_state": {"method": "r²SCAN", "program": "dft", "energy_above_hull_meV_per_atom": 42, "magnetic_order": "ferromagnetic", "kind_of_order_is_decided_in_this_method": false}, "notes_on_the_results": {"notes": ["Relaxing moves the nearest atoms: 6 Sr by between 0.09 Å inwards and 0.44 Å outwards; 3 Ba by 0.10 to 0.23 Å outwards.", "A learned potential (PET-OMat) gave DFT its first guess, and found no other low minimum by pushing the atoms around this vacancy. DFT also started from the undistorted crystal, and that gave the form that counts. Also relaxed: the same site from its first guess, 0.04 eV higher (its largest move is Sr's 0.46 Å).", "The remaining notes are on the crystal's structure and ground state.", "The magnetic order is undecided, since a rougher run with opposed spins, which are slight within the atomic spheres, ended near or below parallel spins and wasn't followed up. DFT often gives a metal weak moments that the real one lacks, so this one's may not be real."]}, "run_times": {"this_property": ["The learned potential PET-OMat, relaxations of a supercell with a vacancy (59 atoms, 1 defect position): 35 s on 16 vCPUs (AMD EPYC).", "r²SCAN relaxation in a fixed cell, 3 runs (6 k-points, spin-polarised): from 12 min (60 atoms, 4 steps) to 43 min (59 atoms, 7 steps) on 16 vCPUs (Intel Xeon), summing to 88 min.", "r²SCAN single point, 4 runs (spin-polarised): from 71 s (20 atoms, 18 k-points) to 20 min (59 atoms, 6 k-points) on 16 vCPUs (Intel Xeon), summing to 47 min.", "r²SCAN single point, 2 runs (59 atoms, 60 k-points, spin-polarised): 51 to 59 min each on 32 vCPUs (Intel Xeon).", "Together these used 95 vCPU-hours.", "Its runs, timed or not, include those on the perfect crystal, but not any shared ones behind its element's energy."]}}